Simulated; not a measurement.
{"formula": "Mg3Au4Al2", "space_group": "C2/m", "property": "plasma frequency and Fermi velocity", "method": {"name": "r²SCAN", "program": "The DFT code and BoltzTraP2 26.3.1", "known_error": "In our tests on 28 metals, its plasma frequencies missed the measured ones by 13% in the median and were mostly too high, most of all in the magnets Fe and FeSn, at 1.7 and 2.6 times the measured."}, "notes": ["BoltzTraP2 interpolated the bands from 951 irreducible k-points. The sums over the Fermi surface are at 300 K, without spin–orbit coupling. The plasma frequency is Drude's, unscreened. All electrons are taken to have one mean free path λ, which isn't calculated. Correlations that make electrons heavier are left out."], "values": {"plasma_frequency_eV": 7.03, "rms_fermi_velocity_1e5_m_per_s": 11.3, "resistivity_times_mean_free_path_1e-16_ohm_m2": 11.6, "lowest_plasma_frequency_eV": 7.01, "highest_plasma_frequency_eV": 7.07, "resistivity_times_mean_free_path_along_best_axis_1e-16_ohm_m2": 11.3, "resistivity_times_mean_free_path_along_worst_axis_1e-16_ohm_m2": 12.1}, "structure": {"cell": {"a": 7.849, "b": 4.549, "c": 9.46, "beta": 106.64}, "sites": [["Mg", "2a", 0, 0, 0], ["Mg", "4i", 0.4045, 0, 0.2125], ["Au", "4i", 0.1093, 0, 0.3248], ["Au", "4i", 0.2986, 0, 0.8952], ["Al", "4i", 0.199, 0, 0.6012]], "relaxed_in": "r²SCAN", "starting_structure": "a calculated one from the Alexandria database"}, "ground_state": {"method": "r²SCAN", "program": "dft", "energy_above_hull_meV_per_atom": 47, "magnetic_order": "none"}, "notes_on_the_results": {"notes": ["The plasma frequency is 7.07 eV at 19° from c, 7.02 along b and 7.01 at 19° from the normal to the bc plane, with a root mean square of 7.03. On their own k-mesh, these sums have 0.27 states per eV and atom at the Fermi level.", "The resistivity times λ is 11.3 × 10⁻¹⁶ Ω m² at 6° from a, 11.4 along b and 12.1 at 6° from the normal to the ab plane, with a harmonic mean of 11.6."]}, "run_times": {"this_property": ["r²SCAN single point with band energies, 5 runs (9 atoms, 288 k-points): from 13 s (bands at 141 k-points) to 18 s (bands at 951 k-points) on 16 vCPUs (AMD EPYC), summing to 81 s.", "BoltzTraP2, band interpolation and Boltzmann transport, 3 runs (9 atoms, 6 bands): from 11 s (141 irreducible k-points) to 17 s (951 irreducible k-points) on 4 vCPUs (AMD EPYC), summing to 39 s.", "Together these used 24 vCPU-minutes."]}}